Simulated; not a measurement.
{"formula": "Cs2Mo4O13", "space_group": "P-1", "property": "effective masses", "method": {"name": "r²SCAN without spin–orbit coupling or phonons, as the bare bands' conductivity masses, averaged over each edge's carriers at 300 K", "program": "The DFT code and BoltzTraP2 26.3.1"}, "notes": ["A carrier's mass is the harmonic mean over directions.", "The distance to the next band is the least at one k-point, among the states within 0.1 eV of the edge.", "A density-of-states mass gives the effective density of states at 300 K, and can lie under the conductivity mass where a band isn't parabolic.", "Values are capped at 50 mₑ. A heavier mass is only rough, and the interpolation's noise can make it far too light.", "Coordinates of k are in the reciprocal axes of the conventional cell.", "The remaining notes are on the crystal's structure and ground state.", "In a wide-gap oxide of Ti, V, Nb, Ta, Mo or W, the gap in r²SCAN is typically 0 to 15% below the measured edge of absorption, by our tests."], "caution": "Some of these results are doubtful; see the notes after them.", "values": {"electron_mass_mₑ": 23, "electron_masses_by_direction_mₑ": {"at 5° from a": 11, "at 18° from c": 33, "at 3° from the normal to the ac plane": "over 50"}, "electron_density_of_states_mass_mₑ": 12, "effective_density_of_conduction_states_at_300_K_per_cm3": 1e+21, "conduction_bottom_at": "near k = (0.29, −0.18, 0.29)", "distance_to_the_next_conduction_band_eV": 0.05, "hole_mass_mₑ": 47, "hole_masses_by_direction_mₑ": {"at 13° from b": 28, "at 15° from [10−1]": "over 50", "at 19° from the normal to the bc plane": "over 50"}, "hole_density_of_states_mass_mₑ": 18, "effective_density_of_valence_states_at_300_K_per_cm3": 1.9e+21, "valence_top_at": "zone-boundary point k = (0, 0, 0.5)", "distance_to_the_next_valence_band_eV": 0.0}, "structure": {"cell": {"a": 8.457, "b": 8.734, "c": 10.479, "alpha": 106.52, "beta": 103.52, "gamma": 109.4}, "sites": [["Cs", "2i", 0.0767, 0.1257, 0.3046], ["Cs", "2i", 0.3518, 0.8078, 0.5845], ["Mo", "2i", 0.1213, 0.4387, 0.7328], ["Mo", "2i", 0.1486, 0.7125, 0.0511], ["Mo", "2i", 0.4643, 0.2852, 0.965], ["Mo", "2i", 0.4963, 0.5815, 0.2866], ["O", "2i", 0.0035, 0.7818, 0.3725], ["O", "2i", 0.0129, 0.5416, 0.6567], ["O", "2i", 0.0148, 0.7781, 0.9539], ["O", "2i", 0.0183, 0.4318, 0.8859], ["O", "2i", 0.2754, 0.8971, 0.2058], ["O", "2i", 0.2987, 0.7003, 0.9316], ["O", "2i", 0.3115, 0.4921, 0.6647], ["O", "2i", 0.3498, 0.0679, 0.8534], ["O", "2i", 0.3504, 0.3963, 0.872], ["O", "2i", 0.3508, 0.4845, 0.3586], ["O", "2i", 0.3594, 0.6173, 0.138], ["O", "2i", 0.3864, 0.2027, 0.5902], ["O", "2i", 0.392, 0.3068, 0.1094]], "relaxed_in": "r²SCAN", "starting_structure": "a calculated one from the Materials Project"}, "ground_state": {"method": "r²SCAN", "program": "dft", "energy_above_hull_meV_per_atom": 3, "magnetic_order": "none"}, "notes_on_the_results": {"notes": ["Electrons, whose edge lies at a point near k = (0.29, −0.18, 0.29): 11.0 mₑ at 5° from a, 33.4 at 18° from c and 140 at 3° from the normal to the ac plane, with a harmonic mean of 23.4. Their density-of-states mass, with all bands and valleys, is 11.9 mₑ. At the edge's own wavevector, the next band lies 0.22 eV higher. Among the states within 0.1 eV of the edge, that vertical distance falls to about 0.05 eV.", "Holes, whose edge lies at the zone-boundary point k = (0, 0, 0.5): 28.2 mₑ at 13° from b, 54 at 15° from [10−1] and 110 at 19° from the normal to the bc plane, with a harmonic mean of 47.4. Their density-of-states mass, with all bands and valleys, is 17.8 mₑ. At the edge's own wavevector, the next band lies 0.04 eV lower. Among the states within 0.1 eV of the edge, that vertical distance falls to zero."], "on_the_method": {"known_error": "We have no test on bands as narrow as its electrons' and holes', whose masses depend strongly on the functional, and whose real carriers often hop as small polarons."}}, "run_times": {"this_property": ["r²SCAN single point with band energies, 6 runs (38 atoms, 18 k-points): from 9 s (bands at 1 k-point) to 80 s (bands at 320 k-points) on 16 vCPUs (AMD EPYC), summing to 4.3 min.", "BoltzTraP2, band interpolation and Boltzmann transport (38 atoms, 17 bands, 315 irreducible k-points): 10 s on 4 vCPUs (AMD EPYC).", "Together these used 69 vCPU-minutes."]}}